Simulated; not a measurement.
{"formula": "LiAl(PO4)(OH)", "space_group": "P-1", "property": "lattice thermal conductivity", "of": {"temperature_K": 600}, "method": {"name": "the phonons' Boltzmann equation with three-phonon, four-phonon and isotope scattering, and wave-like tunnelling between branches, on forces from r²SCAN", "program": "The DFT code, phono3py 4.13 and FourPhonon 1.3, with our own scripts for the force constants", "known_error": "In our test of r²SCAN near 300 K on 7 crystals with such strongly damped phonons, it was typically a factor of 1.4 from the measured value, and mostly too low. None of those was a metal or a magnet, or held hydrogen."}, "notes": ["The conductivity is a mean over directions, for the perfect lattice as it is at 0 K, whether or not that survives to this temperature.", "The force constants were fitted to the forces in 142 randomly displaced supercells, with Born charges found by perturbation theory with r²SCAN.", "The strongest bonds set the cubic forces' share, which says little of a loosely held atom.", "The carriers' medians are weighted by the heat that each mode carries, and that of the free path needn't be the product of the other two. These medians follow whichever modes still carry the heat, so more scattering can raise them.", "Branches are counted from the lowest at each wavevector.", "The phonons' mesh has 405 wavevectors, and a listed mode's share of the heat is that of all its equivalent wavevectors together. The modes nearest Γ also stand for the longer waves that the mesh misses, so their shares, and those of the lowest frequencies, depend on the mesh.", "Tunnelling between branches is in the conductivity, and is left out of the shares of the heat and of the medians.", "Hydrogen's zero-point motion is large, and its effect on the force constants is left out. In our test, r²SCAN gave LiH 1.5 times its measured conductivity, and NaH 3 times a pressed pellet's.", "An element's sites are numbered in the order in which the structure lists them.", "Wavevectors q are in the reciprocal axes of the conventional cell.", "The remaining notes are on the crystal's structure and ground state.", "The gap in r²SCAN is typically 20 to 30% too narrow, by our tests."], "caution": "Some of these results are doubtful; see the notes after them.", "values": {"conductivity_W_per_m_K": 4.9, "conductivity_by_axis_W_per_m_K": {"a": 4.8, "b": 5.5, "c": 4.3}, "isotopically_pure_conductivity_W_per_m_K": 4.9, "conductivity_in_100_nm_grains_W_per_m_K": 4.2, "conductivity_by_axis_within_one_100_nm_grain_W_per_m_K": {"a": 4.1, "b": 4.7, "c": 3.7}, "frequency_below_which_heat_is_carried_in_100_nm_grains_cm-1": {"50%": 117, "90%": 344}, "percent_of_heat_by_the_lowest_three_branches_in_100_nm_grains": 72, "lattice_thermal_diffusivity_mm2_per_s": 1.3, "isochoric_heat_capacity_MJ_per_m3_K": 3.79, "heat_carriers": {"median_free_path_nm": 14, "median_speed_km_per_s": 4.7, "median_lifetime_ps": 2.7, "percent_of_heat_capacity_that_carries_half_the_heat": 0.71}, "frequency_below_which_heat_is_carried_cm-1": {"50%": 101, "90%": 296}, "percent_of_heat_by_frequency_cm-1": {"0 to 50": 11, "50 to 100": 38, "100 to 150": 23, "150 to 200": 12, "200 to 250": 5, "250 to 300": 2, "300 to 350": 2, "350 to 400": 2, "400 to 450": 2, "over 450": 5}, "percent_of_heat_by_branch": {"1": 26, "2": 31, "3": 21, "4": 4, "5": 2, "6": 2, "7 to 54": 14}, "modes_that_carry_the_most_heat": [{"branch": 3, "at": "q = (0, 1/9, 0)", "equivalent_wavevectors": 2, "frequency_cm-1": 71, "speed_km_per_s": 9.1, "lifetime_ps": 6.1, "percent_of_heat": 2.6}, {"branch": 1, "at": "q = (1/9, 0, 0)", "equivalent_wavevectors": 2, "frequency_cm-1": 37, "speed_km_per_s": 4.8, "lifetime_ps": 20, "percent_of_heat": 2.5}, {"branch": 2, "at": "q = (1/9, 0, 0)", "equivalent_wavevectors": 2, "frequency_cm-1": 46, "speed_km_per_s": 5.5, "lifetime_ps": 13, "percent_of_heat": 2.1}, {"branch": 3, "at": "q = (0, 1/9, −1/5)", "equivalent_wavevectors": 2, "frequency_cm-1": 92, "speed_km_per_s": 8.1, "lifetime_ps": 4.7, "percent_of_heat": 2.1}, {"branch": 2, "at": "q = (0, 1/9, 0)", "equivalent_wavevectors": 2, "frequency_cm-1": 42, "speed_km_per_s": 5.4, "lifetime_ps": 13, "percent_of_heat": 2.0}, {"branch": 3, "at": "q = (1/9, 0, −1/5)", "equivalent_wavevectors": 2, "frequency_cm-1": 89, "speed_km_per_s": 7.9, "lifetime_ps": 4.2, "percent_of_heat": 1.8}, {"branch": 3, "at": "q = (0, 0, 1/5)", "equivalent_wavevectors": 2, "frequency_cm-1": 87, "speed_km_per_s": 7.4, "lifetime_ps": 4.9, "percent_of_heat": 1.7}, {"branch": 2, "at": "q = (1/9, −1/9, 0)", "equivalent_wavevectors": 2, "frequency_cm-1": 54, "speed_km_per_s": 5.5, "lifetime_ps": 10, "percent_of_heat": 1.6}], "heat_capacity_weighted_anharmonic_linewidth_percent_of_frequency": 5.6, "that_linewidth_without_four_phonon_scattering_percent": 2.9, "cubic_forces_at_classical_thermal_displacements_percent_of_harmonic": 21, "four_phonon_percent_of_heat_carrying_phonons_scattering": 15, "tunnelling_percent_of_conductivity": 22}, "structure": {"cell": {"a": 5.032, "b": 5.192, "c": 7.037, "alpha": 106.55, "beta": 109.33, "gamma": 97.93}, "sites": [["Li", "2i", 0.2508, 0.6088, 0.1837], ["Al", "1a", 0, 0, 0], ["Al", "1b", 0, 0, 0.5], ["H", "2i", 0.3407, 0.0703, 0.347], ["P", "2i", 0.3255, 0.6411, 0.7674], ["O", "2i", 0.1211, 0.673, 0.8905], ["O", "2i", 0.139, 0.9594, 0.2746], ["O", "2i", 0.2611, 0.7902, 0.6047], ["O", "2i", 0.3034, 0.3319, 0.6611], ["O", "2i", 0.3562, 0.2392, 0.0724]], "relaxed_in": "r²SCAN", "starting_structure": "a measured one from the Crystallography Open Database"}, "ground_state": {"method": "r²SCAN", "program": "dft", "energy_above_hull_meV_per_atom": 0, "magnetic_order": "none"}, "notes_on_the_results": {"notes": ["The conductivity would be 17% higher without four-phonon scattering, and unchanged in the relaxation-time approximation.", "Our own correction for the longest sound waves, which phono3py's mesh samples poorly, gives 12% of the conductivity.", "The grains' walls are taken to scatter every phonon. The conductivity in grains includes 1.0 W/(m K) of tunnelling, which was calculated again with the walls' scattering added to the modes' widths. The values by axis within one grain include tunnelling.", "Tunnelling isn't calculated again for the mean values without four-phonon scattering and with one isotope of each element, but is held at 1.0 W/(m K).", "By the fitted force constants, the lowest optical mode at Γ is 142 cm⁻¹, with 88% of its kinetic energy on O (47% on O3 and 34% on O4) and 11% on P; and the lowest mode of the waves that double the cell, at q = (0, 0, 1/2), is 104 cm⁻¹, with 58% of its kinetic energy on O (20% on O5 and 16% on O1), 22% on P and 11% on Al (11% on Al1). A mode can be low because its atoms are heavy, so these shares needn't show which atom is held most loosely.", "At 600 K its phonons are strongly damped. Heat then also shifts their frequencies, which is left out, and can change the value by a third or more.", "A separate calculation of its harmonic spectrum, by frozen waves, found no imaginary mode at its own wavevectors."]}, "run_times": {"this_property": ["Drawing of randomly displaced supercells: 3 s on 4 vCPUs (AMD EPYC).", "r²SCAN single point, 114 runs: from 5 s (90 atoms, 4 k-points) to 15 s (90 atoms, 6 k-points) on 16 vCPUs, summing to 16 min.", "r²SCAN single point, 32 runs: from 10 s (54 atoms, 4 k-points) to 18 s (54 atoms, 9 k-points) on 4 vCPUs (AMD EPYC), summing to 7.8 min.", "r²SCAN DFPT permittivity and Born charges with their ground state (18 atoms, 72 k-points, further k-points of its own for the field's response): 13 s on 16 vCPUs (AMD EPYC).", "phono3py and FourPhonon, phonon Boltzmann transport with three-phonon scattering and randomly sampled four-phonon processes, after a fit of force constants to given forces (18 atoms, 405 three-phonon q-points): 16 min on 16 vCPUs (AMD EPYC).", "Together these used 9.1 vCPU-hours."]}}